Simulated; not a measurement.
{"formula": "Hf", "space_group": "P6_3/mmc", "property": "Bader charges", "method": {"name": "r²SCAN, with Bader's analysis of the density", "program": "our DFT code", "known_error": "In our tests on over 100 crystals, our DFT code's and VASP's mean charges of an element differed by 0.01 e in the median, and by about 0.3 e at most, in perchlorates, where our DFT code's match a calculation with all the electrons."}, "notes": ["A Bader charge is not an oxidation state: in a salt it's usually smaller, and in an alloy it also counts how the atoms share the space.", "Our own script averages the atoms' charges, and gives any maximum of the density on a bond between two like atoms of a non-metal or metalloid to those atoms.", "Electrons between the atoms, as in an electride, count as an atom's unless the density has a maximum there.", "The values leave out spin–orbit coupling."], "caution": "The crystal's structure or ground state is in some doubt; see the notes after the results.", "values": {"mean_charges_e": {"Hf": 0.01}, "mean_basin_volumes_Å3": {"Hf": 22.3}}, "structure": {"cell": {"a": 3.198, "c": 5.047}, "sites": [["Hf", "2c", "1/3", "2/3", 0.25]], "relaxed_in": "r²SCAN", "starting_structure": "a measured one from the Crystallography Open Database"}, "ground_state": {"method": "r²SCAN", "program": "our DFT code", "energy_above_hull_meV_per_atom": 0, "magnetic_order": "none"}, "notes_on_the_results": {"notes": ["The remaining notes are on the crystal's structure and ground state.", "Learned potentials relaxed some other structures of this formula and put them higher, and DFT didn't calculate them, so one may still be lower."]}, "run_times": {"this_property": ["Our DFT code, r²SCAN single point with Bader charges (2 atoms, 5,733 k-points): 23 s on 4 vCPUs (AMD EPYC)."]}}